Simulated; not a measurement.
{"formula": "Y2CoNi", "space_group": "P2_1/m", "property": "magnetic ground state among collinear orders", "method": {"name": "r²SCAN", "program": "dft", "known_error": "On metals of V to Ni other than oxides and halides in our tests, it told rightly whether a magnet has a net moment or is an antiferromagnet in 82 of 96, made strong magnets' net moments 14% too large on average, and gave moments to 13 of 22 that have no magnetic order. Its competing phases and elements may have used any of our builds. Put on one zero, their energies agreed within 0.13 meV per atom in nine of ten, but about one magnetic run in fifty ended in another state."}, "notes": ["The moments are spins alone, and a site's is that within a sphere whose radius is about 0.4 of its atom's shortest bond.", "A label such as Y2 counts that element's sites, in the structure's order.", "r²SCAN puts the magnetic metals Cr, Fe and Co too low in energy beside many of their compounds, so one that has been made can seem unstable, most of all where that element is among its competing phases.", "Plain r²SCAN's moments in the antiferromagnetic metals that we tested were about right where the measured ones are large, but 1 to 2 μB too high where those are about 2 μB or less. Plain r²SCAN also gives moments, small or large, to many metals that have no magnetic order."], "caution": "Some of these results are doubtful; see the notes after them.", "structure": {"cell": {"a": 5.769, "b": 3.822, "c": 7.902, "beta": 110.36}, "sites": [["Y", "2e", 0.2147, 0.25, 0.4294], ["Y", "2e", 0.2178, 0.25, 0.9285], ["Co", "2e", 0.6293, 0.25, 0.2812], ["Ni", "2e", 0.6272, 0.25, 0.7836]], "relaxed_in": "r²SCAN", "starting_structure": "a calculated one from the Alexandria database"}, "values": {"magnetic_order": "antiferromagnetic", "kind_of_order_is_decided_in_this_method": true, "net_moment_μB_per_formula_unit": 0.0, "site_moments_μB": {"Y2": [0.08, -0.08], "Co": [1.35, -1.35], "Ni": [0.28, -0.28]}, "list_of_orders": [{"order": "the ground state's order (spins opposed in none of the Co–Co pairs at 3.82 Å, all at 4.56 Å, all at 4.58 Å and all at 4.90 Å)", "energy_meV_per_magnetic_atom": -52}, {"order": "spins opposed in none of the Co–Co pairs at 3.82 Å, all at 4.56 Å, none at 4.58 Å and all at 4.90 Å", "energy_meV_per_magnetic_atom": -51}, {"order": "spins opposed in none of the Co–Co pairs at 3.82 Å, half at 4.56 Å, all at 4.58 Å and half at 4.90 Å", "energy_meV_per_magnetic_atom": -50}, {"order": "spins opposed in none of the Co–Co pairs at 3.82 Å, all at 4.56 Å, all at 4.58 Å and none at 4.90 Å", "energy_meV_per_magnetic_atom": -43}, {"order": "parallel spins", "energy_meV_per_magnetic_atom": 0}, {"order": "spins opposed in all of the Co–Co pairs at 3.82 Å, half at 4.56 Å, half at 4.58 Å and half at 4.90 Å", "energy_meV_per_magnetic_atom": 26}]}, "ground_state": {"method": "r²SCAN", "program": "dft", "energy_above_hull_meV_per_atom": 51}, "notes_on_the_results": {"notes": ["By their coarse meshes of k-points, the list's energies can be several meV off.", "Spins are parallel out to 3.82 Å, and opposed in all of the Co–Co pairs at 4.58 Å and in all at 4.63 Å. The spins form alternating (001) layers, 3.2 to 4.2 Å apart.", "This is the lowest state found from 13 collinear starts. The list's distances and energies, per Co, are from rougher runs with fewer k-points, on the structure relaxed from parallel spins. With the two compared states relaxed and with the full k-points, this state lies 53 meV per Co below parallel spins. The list leaves out further states, from −36 up.", "By our own fit to the orders' energies, the couplings compete. So a non-collinear order, which this search leaves out, may be lower."]}}